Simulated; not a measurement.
{"formula": "Nb4CS5", "space_group": "C2/m", "property": "optical response and colour of a metal", "method": {"name": "r²SCAN", "program": "dft", "known_error": "In our tests on 21 metals, its reflectance near 633 nm missed the measured one by 4 percentage points in the median, but by 19 to 28 in copper, TiN and AuAl₂, and in an earlier test by 38 in VN."}, "notes": ["The spectrum is that of independent particles, without local fields or spin–orbit coupling. The free electrons' damping isn't calculated, but taken as 0.1 eV. The transitions between bands are smeared by 0.1 eV, and their lifetimes, which would smooth peaks and dips, are left out.", "A reflectance is a flat surface's at normal incidence, and the colour is that of its mirror reflection in daylight. They and ε are means over polarisations. The film is free-standing and has that mean ε, and the sunlight is AM1.5G. The sphere is far smaller than the wavelength, and a value for a range is a mean over photon energy.", "The lowest plasmon is taken as the first energy at which ε₁ rises through zero with an ε₂ under 2, or under 5 if that zero is sharp. The strongest peak of energy loss can lie far higher. Over 8 eV ε₁ often grazes zero, so the plasmon can be many eV wide, and another zero could have counted. Its energy hasn't been tested against measurement."], "values": {"unscreened_plasma_energy_of_free_electrons_eV": 2.69, "least_unscreened_plasma_energy_over_polarisations_eV": 0.7, "polarisation_of_plasmon_and_onset": "in the direction in which the crystal conducts best", "lowest_plasmon_eV": 21.62, "interband_onset_eV": null, "reflectance_percent": {"450 nm": 44, "550 nm": 49, "633 nm": 49, "650 nm": 49}, "permittivity_at_633_nm": {"ε1": 12, "ε2": 19}, "interband_ε2": {"0.5 eV": 5.1, "0.75 eV": 7.5, "1 eV": 9.6, "1.25 eV": 13, "1.5 eV": 14, "2 eV": 19, "3 eV": 11, "5 eV": 11}, "colour_CIELAB": {"L*": 75, "a*": -1, "b*": 5, "C*": 5}, "sunlight_absorbed_by_an_opaque_piece_percent": 54, "daylight_through_a_10_nm_film_percent": 25, "width_of_hyperbolic_range_eV": 0.43, "absorption_of_a_small_sphere_in_water_um2_per_um3": {"400 to 700 nm": 15, "700 to 1350 nm": 3.7}, "mean_interband_ε2_from_800_to_2500_nm": 10}, "structure": {"cell": {"a": 15.269, "b": 3.377, "c": 6.933, "beta": 103.23}, "sites": [["Nb", "4i", 0.1424, 0, 0.0746], ["Nb", "4i", 0.4988, 0, 0.2119], ["C", "2a", 0, 0, 0], ["S", "2c", 0, 0, 0.5], ["S", "4i", 0.329, 0, 0.1678], ["S", "4i", 0.3381, 0, 0.6616]], "relaxed_in": "r²SCAN", "starting_structure": "a calculated one from the Alexandria database"}, "ground_state": {"method": "r²SCAN", "program": "dft", "energy_above_hull_meV_per_atom": 57, "magnetic_order": "none"}, "notes_on_the_results": {"notes": ["The free electrons' plasma energy is 2.69 eV (4.4 along b, 1.3 along c and 0.7 perpendicular to the bc plane). The plasmon is given for light polarised in the direction in which the crystal conducts best. That polarisation's ε₁ first rises through zero at 0.88 eV, but with an ε₂ of 11 that is too damped to count as a plasmon. The lowest zero that is sharp, or has little loss, is the plasmon at 21.62 eV.", "Up to 8 eV, the mean ε₂ of the transitions between bands has local peaks of 20 at 2.0 eV and 11 at 5.0 eV. For light polarised in the direction in which the crystal conducts best, the ε₂ of the transitions between bands is already over 1 at 0.3 eV, the lowest energy that is looked at, so no onset is given. A clear window, in which it stays under 1 just above the plasmon, is looked for only where the plasmon lies under 5 eV.", "At 633 nm, depending on the polarisation, the reflectance runs from 45 to 52%, a contrast of 7 points.", "Between 0.5 and 5 eV, a small sphere of it in water absorbs with its most prominent peak at 3.52 eV, where its cross-section for each volume is 30 μm² per μm³ and ε is 1.5 + 6.9i for the polarisation that absorbs most. The sphere's plasmon needs ε₁ near −3.5 and a small ε₂.", "From 0.3 eV, the lowest energy that is looked at, to 0.73 eV the crystal is hyperbolic: ε₁ is negative for one polarisation and positive for another, and in both larger in size than ε₂. The loss matters least at 0.41 eV, where ε is −86 + 33i along b and 15 + 4.8i at 24° from c. Its upper end is set by the negative ε₁, and just beyond it ε is −11 + 12i along b."]}, "run_times": {"this_property": ["r²SCAN single point with independent-particle optics (10 atoms, 405 k-points, 117 bands, k·p interpolation between the k-points): 35 s on 16 vCPUs (AMD EPYC)."]}}